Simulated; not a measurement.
{"formula": "Sr2PtAg3", "space_group": "Cm", "property": "Bader charges", "method": {"name": "r²SCAN, with Bader's analysis of the density", "program": "our DFT code", "known_error": "In our tests on over 100 crystals, our DFT code's and VASP's mean charges of an element differed by 0.01 e in the median, and by about 0.3 e at most, in perchlorates, where our DFT code's match a calculation with all the electrons."}, "notes": ["Sites are numbered by element in the order of the structure's list, and are given only where an element's atoms differ by 0.05 e or more.", "A Bader charge is not an oxidation state: in a salt it's usually smaller, and in an alloy it also counts how the atoms share the space.", "Our own script averages the atoms' charges, and gives any maximum of the density on a bond between two like atoms of a non-metal or metalloid to those atoms.", "Electrons between the atoms, as in an electride, count as an atom's unless the density has a maximum there.", "The values leave out spin–orbit coupling."], "structure": {"cell": {"a": 10.955, "b": 4.67, "c": 7.592, "beta": 131.32}, "sites": [["Sr", "2a", 0, 0, 0], ["Sr", "2a", 0.0974, 0, 0.6043], ["Pt", "2a", 0.3935, 0, 0.6084], ["Ag", "2a", 0.3889, 0, 0.217], ["Ag", "2a", 0.7096, 0, 0.0157], ["Ag", "2a", 0.7163, 0, 0.4109]], "relaxed_in": "r²SCAN", "starting_structure": "a calculated one from the Alexandria database"}, "values": {"mean_charges_e": {"Sr": 1.39, "Pt": -1.24, "Ag": -0.51}, "charges_of_unlike_sites_e": {"Ag1": -0.53, "Ag2": -0.55, "Ag3": -0.46}, "mean_basin_volumes_Å3": {"Sr": 19.5, "Pt": 30.3, "Ag": 25.5}}, "ground_state": {"method": "r²SCAN", "program": "our DFT code", "energy_above_hull_meV_per_atom": 37, "magnetic_order": "none"}, "run_times": {"this_property": ["Our DFT code, r²SCAN single point with Bader charges (6 atoms, 648 k-points): 78 s on 4 vCPUs (Intel Xeon)."]}}